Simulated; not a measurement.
{"formula": "Ba2Zn3", "space_group": "Immm", "property": "optical response and colour of a metal", "method": {"name": "r²SCAN", "program": "dft", "known_error": "In our tests on 21 metals, its reflectance near 633 nm missed the measured one by 4 percentage points in the median, but by 19 to 28 in copper, TiN and AuAl₂, and in an earlier test by 38 in VN."}, "notes": ["The spectrum is that of independent particles, without local fields or spin–orbit coupling. The free electrons' damping isn't calculated, but taken as 0.1 eV. The transitions between bands are smeared by 0.1 eV, and their lifetimes, which would smooth peaks and dips, are left out.", "A reflectance is a flat surface's at normal incidence, and the colour is that of its mirror reflection in daylight. They and ε are means over polarisations. The film is free-standing and has that mean ε, and the sunlight is AM1.5G. The sphere is far smaller than the wavelength, and a value for a range is a mean over photon energy. The dip is the lowest clear local minimum from 390 to 750 nm, and its place is only rough.", "The lowest plasmon is taken as the first energy at which ε₁ rises through zero with an ε₂ under 2, or under 5 if that zero is sharp. The strongest peak of energy loss can lie far higher. Over 8 eV ε₁ often grazes zero, so the plasmon can be many eV wide, and another zero could have counted. Its energy hasn't been tested against measurement."], "values": {"unscreened_plasma_energy_of_free_electrons_eV": 3.32, "least_unscreened_plasma_energy_over_polarisations_eV": 2.3, "polarisation_of_plasmon_and_onset": "along a", "lowest_plasmon_eV": 9.24, "interband_onset_eV": null, "reflectance_percent": {"450 nm": 43, "550 nm": 57, "633 nm": 61, "650 nm": 61}, "permittivity_at_633_nm": {"ε1": -7.2, "ε2": 13}, "dip_in_reflectance": {"wavelength_nm": 440, "reflectance_percent": 42}, "interband_ε2": {"0.5 eV": 52, "0.75 eV": 40, "1 eV": 31, "1.25 eV": 23, "1.5 eV": 23, "2 eV": 12, "3 eV": 11, "5 eV": 3.0}, "plasmonic_quality_−ε1/ε2_at_633_nm": 0.58, "colour_CIELAB": {"L*": 80, "a*": 1, "b*": 13, "C*": 13}, "sunlight_absorbed_by_an_opaque_piece_percent": 42, "daylight_through_a_10_nm_film_percent": 41, "width_of_hyperbolic_range_eV": 0.0, "absorption_of_a_small_sphere_in_water_um2_per_um3": {"400 to 700 nm": 24, "700 to 1350 nm": 6.1}, "mean_interband_ε2_from_800_to_2500_nm": 32}, "structure": {"cell": {"a": 4.5, "b": 6.298, "c": 10.504}, "sites": [["Ba", "4i", 0, 0, 0.3243], ["Zn", "2b", 0, 0.5, 0.5], ["Zn", "4g", 0, 0.1996, 0]], "relaxed_in": "r²SCAN", "starting_structure": "a calculated one from the Alexandria database"}, "ground_state": {"method": "r²SCAN", "program": "dft", "energy_above_hull_meV_per_atom": 0, "magnetic_order": "none"}, "notes_on_the_results": {"notes": ["The free electrons' plasma energy is 3.32 eV (4.0 along a, 3.5 along b and 2.3 along c). The plasmon is given for light polarised along a, where the crystal conducts best. That polarisation's ε₁ first rises through zero at 2.56 eV, but with an ε₂ of 6.2 that is too damped to count as a plasmon. The lowest zero that is sharp, or has little loss, is the plasmon at 9.24 eV.", "Up to 8 eV, the mean ε₂ of the transitions between bands has a local peak of 11 at 3.0 eV. For light polarised along a, the ε₂ of the transitions between bands is already over 1 at 0.3 eV, the lowest energy that is looked at, so no onset is given. A clear window, in which it stays under 1 just above the plasmon, is looked for only where the plasmon lies under 5 eV.", "At 633 nm, by axis, ε is −14 + 11i along a, −13 + 15i along b and 5.0 + 12i along c. Depending on the polarisation, it reflects 74% along a, 70% along b and 40% along c, a contrast of 34 points.", "The absorption of a small sphere of it in water has no strong, clear peak between 0.5 and 5 eV, but rises to 163 μm² per μm³ by 5 eV. The sphere's plasmon needs ε₁ near −3.5 and a small ε₂.", "From 0.48 eV to 3.27 eV, ε₁ is negative for one polarisation and positive for another, and that is the widest of several such stretches. But to count as hyperbolic it has to be larger in size than ε₂ in both, and no such range is 0.05 eV wide. Within that stretch it comes nearest at 1.84 eV, where ε is −16 + 17i along a, −13 + 17i along b and 5.2 + 10i along c."]}, "run_times": {"this_property": ["r²SCAN single point with independent-particle optics (5 atoms, 384 k-points, 80 bands, k·p interpolation between the k-points): 53 s on 4 vCPUs (AMD EPYC)."]}}